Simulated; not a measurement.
{"formula": "CdZn4O5", "space_group": "I-4m2", "property": "point defect", "of": {"defect": "Cd on Zn's site", "site": ["Zn", "4e", 0, 0, 0.3914]}, "method": {"name": "HSE06 supercell at one k-point, with the atoms held where r²SCAN left them after a search in PBEsol, and corrected for its size", "program": "VASP 6.6.1, with our DFT code for the band gap and the permittivities, and pydefect 0.10.1 for the correction"}, "notes": ["VASP then ran HSE06 on one of the defect's structures and on the perfect cell, with the atoms held. Those are the states that were stable in r²SCAN or might become so, and the hybrid hasn't tested any other charge. The valence-band top is the perfect cell's highest level, moved by r²SCAN's step from its k-point to the true top, and the gap of 1.9 eV is HSE06's by our DFT code.", "An electron that might trap itself beside it wasn't sought. Only the nearest neighbours are listed, so longer bonds may be left out.", "The remaining notes are on the crystal's structure and ground state.", "The gap of an oxide of Zn, Cd, In or tetravalent Sn in r²SCAN is often half the real one."], "structure": {"cell": {"a": 3.276, "c": 23.46}, "sites": [["Cd", "2a", 0, 0, 0], ["Zn", "4e", 0, 0, 0.2028], ["Zn", "4e", 0, 0, 0.3914], ["O", "2c", 0, 0.5, 0.25], ["O", "4f", 0, 0.5, 0.0615], ["O", "4f", 0, 0.5, 0.6557]], "relaxed_in": "r²SCAN", "starting_structure": "a calculated one, made by putting other elements into a structure from the Materials Project or the Crystallography Open Database and relaxing it with the learned potential PET-OMat"}, "values": {"host_band_gap_eV": 1.89, "stable_charges": [0], "transition_levels": []}, "ground_state": {"method": "r²SCAN", "program": "our DFT code", "energy_above_hull_meV_per_atom": 38, "magnetic_order": "none"}, "notes_on_the_results": {"notes": ["Charges from +2 to −2 were calculated, in a supercell of 90 atoms whose images lie 9.8 Å apart. There, at one mean-value k-point, away from Γ, VASP relaxed 18 defect structures with PBEsol, and then, with r²SCAN, the best at each charge that the defect held. A relaxation stops, often at its first step in the second functional, once it is predicted to gain under 4 meV more in the first or 8 meV in the second, and that gain is counted. One that runs out of steps may have up to 50 meV left. The size correction (after Kumagai and Oba) uses a static permittivity of 10.1 to 10.4 by axis. Of two sites it is on the one that is lowest at a charge of 0, by 0.04 eV in PBEsol. Its other charges were started only there, and on another site its levels may differ.", "The defect is neutral at every Fermi level, with no level found in the gap. No positive state was found to be stable in the gap. No negative state was found to be stable in the gap.", "Counting from the valence-band top, the study from r²SCAN's energies, in the same gap, has no level in the gap.", "At a charge of 0, it has 4 O at 2.17 Å, where Zn had 4 O at 1.98 Å."], "on_the_method": {"known_error": "This sort of defect wasn't checked systematically, but donors' levels deeper than 0.1 eV were 0.3 eV from measured ones on average, and anion vacancies' 0.5 eV."}}, "run_times": {"this_property": ["Our DFT code, r²SCAN single point (10 atoms, 81 k-points): 4 s on 4 vCPUs (Intel Xeon 6975P-C).", "Our DFT code, HSE06 single point (10 atoms, 144 k-points): 15 min on 16 vCPUs (AMD EPYC).", "Our DFT code, r²SCAN single point with band energies (10 atoms, 243 k-points, bands at 4 k-points): 8 s on 4 vCPUs (AMD EPYC 9R45).", "Our DFT code, r²SCAN DFPT Γ-point phonons, permittivity and Born charges with their ground state (10 atoms, 288 k-points, 1,944-point k-mesh for the density and further k-points of its own for the field's response): 9.3 min on 4 vCPUs (Intel Xeon 6975P-C).", "pydefect, finite-size charge corrections, 14 runs: 2 to 3 s each on 4 vCPUs (AMD EPYC), summing to 38 s.", "Its runs, timed or not, include those on the perfect crystal, and the semilocal search for the defect's structures."]}}